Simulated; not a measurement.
{"formula": "La2CoRhSi4", "space_group": "Amm2", "property": "magnetic ground state among collinear orders", "method": {"name": "r²SCAN", "program": "dft", "known_error": "On metals of V to Ni other than oxides and halides in our tests, it told rightly whether a magnet has a net moment or is an antiferromagnet in 82 of 96, made strong magnets' net moments 14% too large on average, and gave moments to 13 of 22 that have no magnetic order. Its competing phases and elements may have used any of our builds. Put on one zero, their energies agreed within 0.13 meV per atom in nine of ten, but about one magnetic run in fifty ended in another state."}, "notes": ["The moments are spins alone, and a site's is that within a sphere whose radius is about 0.4 of its atom's shortest bond.", "r²SCAN puts the magnetic metals Cr, Fe and Co too low in energy beside many of their compounds, so one that has been made can seem unstable, most of all where that element is among its competing phases.", "Plain r²SCAN's moments in the antiferromagnetic metals that we tested were about right where the measured ones are large, but 1 to 2 μB too high where those are about 2 μB or less. Plain r²SCAN also gives moments, small or large, to many metals that have no magnetic order."], "caution": "Some of these results are doubtful; see the notes after them.", "values": {"magnetic_order": "antiferromagnetic", "kind_of_order_is_decided_in_this_method": true, "net_moment_μB_per_formula_unit": 0.0, "site_moments_μB": {"Co": [1.15, -1.15]}, "list_of_orders": [{"order": "the ground state's order (spins opposed in all of the Co–Co pairs at 4.10 Å, all at 4.24 Å and half at 8.83 Å)", "energy_meV_per_magnetic_atom": -31}, {"order": "spins opposed in none of the Co–Co pairs at 4.10 Å, none at 4.24 Å and all at 8.83 Å", "energy_meV_per_magnetic_atom": -0.5}, {"order": "parallel spins", "energy_meV_per_magnetic_atom": 0}, {"order": "spins opposed in all of the Co–Co pairs at 4.10 Å, none at 4.24 Å and all at 8.83 Å", "energy_meV_per_magnetic_atom": 74}]}, "structure": {"cell": {"a": 4.102, "b": 4.24, "c": 17.115}, "sites": [["La", "2a", 0, 0, 0], ["La", "2b", 0.5, 0, 0.2091], ["Co", "2a", 0, 0, 0.3544], ["Rh", "2b", 0.5, 0, 0.8549], ["Si", "2a", 0, 0, 0.6416], ["Si", "2a", 0, 0, 0.7887], ["Si", "2b", 0.5, 0, 0.4198], ["Si", "2b", 0.5, 0, 0.5671]], "relaxed_in": "r²SCAN", "starting_structure": "a calculated one from the Open Quantum Materials Database"}, "ground_state": {"method": "r²SCAN", "program": "dft", "energy_above_hull_meV_per_atom": 21}, "notes_on_the_results": {"notes": ["By their coarse meshes of k-points, the list's energies can be several meV off.", "Spins are opposed in all of the Co–Co pairs at 4.10 Å and in all at 4.24 Å. The spins form alternating (111) layers, 2.9 Å apart.", "This is the lowest state found from seven collinear starts. The list's distances and energies, per Co, are from rougher runs with fewer k-points, on the structure relaxed from parallel spins. With the two compared states relaxed and with the full k-points, this state lies 30 meV per Co below parallel spins. The list leaves out further states, from +78 up."]}}